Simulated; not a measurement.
{"formula": "C16H12O", "space_group": "P-1", "property": "relaxed structure and formation energy", "method": {"name": "r²SCAN+rVV10", "program": "dft", "known_error": "On molecular and organic crystals with hydrogen in our tests, none with a Hubbard U, it put 14 formation energies 0.1 eV per atom below their measured enthalpies, and made volumes 5% too small, on average. Its competing phases and elements may have used any of our builds. Put on one zero, their energies agreed within 0.13 meV per atom in nine of ten, but about one magnetic run in fifty ended in another state."}, "notes": ["The hull is built from a list of measured and predicted phases of these elements, in the same method. Most of those were relaxed by a learned potential and then loosely by DFT, which in a few left the potential's cell as it was.", "The formation energy leaves out zero-point energy, which matters with so much hydrogen.", "The cohesive energy is relative to free atoms, and not to free molecules.", "An organic compound can lie far above the hull and still keep, since its bonds change only over high barriers.", "The groups are judged by their atoms' distances, and leave out bonds to metals.", "A label such as C1 counts that element's sites, in the structure's order.", "The formation energy is relative to graphite, H₂ molecules and O₂ molecules.", "Our list of phases has no other structure of this formula, so none was compared.", "In a crystal of molecules, the gap in r²SCAN+rVV10 was typically 35 to 45% narrower than by G₀W₀ in our tests."], "structure": {"cell": {"a": 7.79, "b": 7.916, "c": 9.545, "alpha": 84.08, "beta": 68.08, "gamma": 75.7}, "sites": [["C", "2i", 0.0091, 0.2778, 0.1151], ["C", "2i", 0.0238, 0.2592, 0.3655], ["C", "2i", 0.0891, 0.3138, 0.2135], ["C", "2i", 0.1195, 0.2819, 0.4648], ["C", "2i", 0.1268, 0.8255, 0.5835], ["C", "2i", 0.1366, 0.8116, 0.834], ["C", "2i", 0.2059, 0.8611, 0.6826], ["C", "2i", 0.2468, 0.4078, 0.158], ["C", "2i", 0.2846, 0.3316, 0.4124], ["C", "2i", 0.2969, 0.672, 0.1833], ["C", "2i", 0.3018, 0.847, 0.1613], ["C", "2i", 0.3777, 0.3774, 0.2495], ["C", "2i", 0.4275, 0.5526, 0.2328], ["C", "2i", 0.4236, 0.2192, 0.7618], ["C", "2i", 0.4333, 0.3943, 0.7377], ["C", "2i", 0.4453, 0.8987, 0.1885], ["H", "2i", 0.0611, 0.319, -0.0023], ["H", "2i", 0.0559, 0.2507, 0.5837], ["H", "2i", 0.179, 0.8665, 0.4661], ["H", "2i", 0.1953, 0.8408, 0.9128], ["H", "2i", 0.1978, 0.9406, 0.126], ["H", "2i", 0.3219, 0.9279, 0.6406], ["H", "2i", 0.3312, 0.3786, 0.0391], ["H", "2i", 0.312, 0.1761, 0.7434], ["H", "2i", 0.358, 0.3415, 0.487], ["H", "2i", 0.3315, 0.4872, 0.6992], ["H", "2i", 0.4538, 0.0341, 0.1696], ["H", "2i", 0.5054, 0.2766, 0.1966], ["O", "2i", 0.1682, 0.5992, 0.1614]], "relaxed_in": "r²SCAN+rVV10", "before_relaxation": {"source": "a measured one from the Crystallography Open Database", "space_group": "P-1", "cell": {"a": 7.863, "b": 8.017, "c": 9.686, "alpha": 84.79, "beta": 68.81, "gamma": 76.69}, "sites": [["C", "2i", 0.0072, 0.2771, 0.1184], ["C", "2i", 0.0256, 0.2623, 0.3632], ["C", "2i", 0.0882, 0.3148, 0.2141], ["C", "2i", 0.1222, 0.2884, 0.4604], ["C", "2i", 0.1229, 0.8222, 0.5866], ["C", "2i", 0.1369, 0.8109, 0.8309], ["C", "2i", 0.2029, 0.8589, 0.6828], ["C", "2i", 0.244, 0.4096, 0.1593], ["C", "2i", 0.2841, 0.3383, 0.4089], ["C", "2i", 0.2958, 0.6707, 0.1847], ["C", "2i", 0.299, 0.8433, 0.1644], ["C", "2i", 0.3756, 0.3814, 0.2482], ["C", "2i", 0.426, 0.5552, 0.2307], ["C", "2i", 0.4275, 0.2174, 0.7638], ["C", "2i", 0.435, 0.3903, 0.7419], ["C", "2i", 0.4411, 0.8964, 0.1903], ["H", "2i", 0.0507, 0.3118, 0.0175], ["H", "2i", 0.0676, 0.2691, 0.5638], ["H", "2i", 0.1692, 0.8548, 0.4853], ["H", "2i", 0.1903, 0.8383, 0.8974], ["H", "2i", 0.2083, 0.9219, 0.1342], ["H", "2i", 0.3033, 0.917, 0.6475], ["H", "2i", 0.3198, 0.3769, 0.0541], ["H", "2i", 0.3318, 0.1774, 0.7472], ["H", "2i", 0.3445, 0.3471, 0.4762], ["H", "2i", 0.3466, 0.4687, 0.7089], ["H", "2i", 0.4484, 0.0137, 0.1761], ["H", "2i", 0.4892, 0.291, 0.2009], ["O", "2i", 0.1658, 0.5964, 0.1648]]}}, "values": {"formation_energy_eV_per_atom": -0.029, "energy_above_hull_meV_per_atom": 192, "cohesive_energy_eV_per_atom": 5.35, "band_gap_eV": 3.06, "gap_is_direct": false, "least_direct_gap_eV": 3.12, "density_g_per_cm3": 1.38, "volume_Å3_per_atom": 9.12, "magnetic_order": "none", "covalent_groups_of_non_metals_per_formula_unit": {"C16H12O": 1}, "dimensions_of_bonding": 0, "is_polar": false, "nearest_neighbours_Å": {"C–H": 1.08, "C–C": 1.34, "C–O": 1.36}, "neighbours": {"C1, C4, C5, C6, C7, C11, C14, C15 and C16": "1 H at 1.08 to 1.09 Å and 2 C at 1.34 to 1.45 Å (C–C–C 117 to 122°)", "C2, C3 and C13": "3 C at 1.38 to 1.51 Å", "C8": "1 H at 1.09 Å, 1 O at 1.49 Å and 2 C at 1.49 and 1.54 Å", "C9": "1 H at 1.08 Å and 2 C at 1.34 and 1.50 Å (C–C–C 122°)", "C10": "1 O at 1.36 Å and 2 C at 1.39 Å", "C12": "1 H at 1.09 Å and 3 C (1 at 1.50, 1 at 1.51 and 1 at 1.54 Å)", "H1, H2, H3, H4, H5, H6, H7, H8, H9, H10, H11 and H12": "1 C at 1.08 to 1.09 Å", "O": "2 C at 1.36 and 1.49 Å (106° apart)"}, "lowest_mixture_of_other_formulas": [{"formula": "C", "share_of_atoms": 0.466}, {"formula": "CH4", "space_group": "I-43m", "share_of_atoms": 0.431, "formation_energy_eV_per_atom": -0.258, "structure_is_from": "the Materials Project"}, {"formula": "H2O", "space_group": "R-3", "share_of_atoms": 0.103, "formation_energy_eV_per_atom": -1.067, "structure_is_from": "the Materials Project"}], "energy_above_that_mixture_meV_per_atom": 192}, "measured": ["Measured at 150 K: a = 7.863 Å, b = 8.017 Å, c = 9.686 Å, α = 84.79°, β = 68.81° and γ = 76.69° (Tsui et al., Organic letters, 2012; COD 1508741). The relaxed volume is 4.5% smaller. In the measured cell, the relaxed fractional coordinates put every atom but H within 0.07 Å of its measured place, and every H within 0.24 Å. A measured place of H is often rough, above all where it was found with X-rays, which hardly see H and put it too near the atom that it is bonded to."], "notes_on_the_results": {"notes": ["DFT reaches this structure both by itself and after a learned potential has taken the relaxation's first steps. No distortion of lower symmetry was looked for, except any that an order of spins or orbitals brings, so the crystal may be unstable against one.", "The strongest bonds, judged by their lengths, form separate C₁₆H₁₂O groups, and the shortest contact between those is H–H at 2.12 Å. Between atoms other than H it is C–O at 3.37 Å.", "No moments survive from a start with parallel spins.", "The band gap is indirect, from the zone-boundary point k = (0.5, 0, 0.5) to a point near k = (0.51, 0.08, 0.12). At their nearest, the two edges' k-points lie 0.29 Å⁻¹ apart. The least direct gap lies at a point near k = (0.51, 0.08, 0.37). Here k is in the reciprocal axes of the conventional cell."]}, "run_times": {"relaxation_and_ground_state": ["The learned potential PET-MAD, first guess at the structure, which DFT may not use (58 atoms): 47 s on 4 vCPUs (AMD EPYC).", "r²SCAN+rVV10 single point, 2 runs (58 atoms, 18 k-points, spin-polarised): 10 to 15 s each on 16 vCPUs (Intel Xeon).", "r²SCAN+rVV10 relaxation, 4 runs (58 atoms): from 15 s (12 k-points, 6 steps) to 27 s (18 k-points, 14 steps) on 16 vCPUs (Intel Xeon), summing to 80 s.", "r²SCAN+rVV10 single point with band energies, 3 runs (58 atoms, 3×3×3 k-mesh): from 21 s (bands at 61 k-points) to 32 s (bands at 108 k-points) on 16 vCPUs (Intel Xeon), summing to 75 s.", "Together these used 51 vCPU-minutes."]}}